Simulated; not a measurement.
{"fragment": "WBr5", "formula": "WBr5", "face": "tetragonal WSi₂(112)", "about": "Part of a network of reactions for the thermal atomic layer deposition of WSi2 on itself. The slab was cut from the crystal at rev-vdW-DF2's lattice (a = 3.226, c = 7.858 Å), and is 8.4 Å thick, with its lowest 57% of atoms held and Si outermost. In rev-vdW-DF2 it had the lowest surface energy of 19 endings of 9 low-index faces that aren't polar, each in its smallest cell, at chemical potentials midway between those of the film's equilibria with its two neighbouring solids. In rev-vdW-DF2's tests of this slab with Cl, CO and an adatom, a finer k-mesh than the energies' moved an energy of adsorption by up to 0.005 eV (0.3%), a wider cell (where the site was the same) by 0.04 eV (2.4%), and more held layers by 0.09 eV (5.5%), where the percentages are of those energies' mean size. Its outer atoms shift off their symmetric places, in patterns that lie within 0.02 eV a cell of one another. The film is taken to be this form of the crystal, though it may grow in another, or be amorphous.", "method": "Plane-wave PAW DFT. rev-vdW-DF2 made the structures and vibrations, from starts that learned potentials proposed, and r²SCAN+rVV10, optB88-vdW and RPBE are single points on those structures. optB88-vdW is close kin to rev-vdW-DF2, so their agreement shows little, and RPBE has no dispersion, so it binds large fragments too weakly. A star marks what is adsorbed. Each fragment is alone in its cell on a clean face, where a film that grows is crowded and rough. Energies are electronic, with no zero-point energy unless they say so. The slab is W24Si60, with its lowest 48 atoms held, in a cell of 1.24 nm² by 25 Å, with a dipole correction. Its k-mesh is 2×2 shifted for structures and 3×3 for energies, which are extrapolated from a Gaussian smearing of 0.2 eV. Each energy had a search for lower electronic states. rev-vdW-DF2's also tested for a magnet, and the other methods have spin only where it found one. Free molecules and solids were relaxed in rev-vdW-DF2 too, in cells and meshes of their own, and each method has one cutoff for them and the slab. Atoms count as bonded within 1.22 times the sum of their covalent radii plus 0.1 Å, and hollows of different stacking aren't told apart. Wavenumbers are with the slab held still, so by the reduced mass the stretch of a bond to one of its atoms is too low, by up to about half where that atom is much the lighter.", "search": "The learned potential PET-MAD relaxed 112 starts, which were made by bringing the free molecule down onto the face, and as that could put its centre on the slab, 72 more that were docked. It then tried 96 changes to the lowest. Another learned potential relaxed 144 more starts. DFT relaxed 5 of the proposed structures.", "known_errors": ["Against 9 binding energies of H, O and small molecules on Ru, Rh and Ir, derived from measurements, the mean absolute error was 0.33 eV (29% of the mean size) in rev-vdW-DF2, 0.49 (43%) in r²SCAN+rVV10, 0.33 (29%) in optB88-vdW and 0.29 (25%) in RPBE. In rev-vdW-DF2, all of them were too strong. RPBE's error is mostly that of NH₃ and two alkanes, which it binds too weakly or not at all. In rev-vdW-DF2, 7 differences between them of over 0.2 eV (0.61 on average) were 25% off, and 100% had the right sign. So rev-vdW-DF2 missed our pass mark (0.2 eV and 25%, with differences under 50% off and 85% right in sign). Trends between faces are barely tested. No measured case had a halogen, a precursor or a large ligand, or was on Mo or a compound.", "In all 26 whole reactions that were checked against tabulated enthalpies (of metal halides, carbonyls and RuO₄), all four methods put the way from the gaseous precursor to the film too far uphill, by a mean 1.6 to 1.9 eV a molecule (47% to 57% of the mean size). Their spread doesn't show this error, and how it's shared among the steps is unknown.", "A random 75 early fragments were searched again, about three times as hard and from another seed. In rev-vdW-DF2 that found a state over 0.1 eV lower (3% of a mean formation energy) in 6 of them, by at most 0.8 eV. The larger ones among them had had about 50 to 65 starts on PET-MAD, where later ones have 112."], "adsorption_energy_eV": {"reaction": "WBr5(g) → WBr5*", "unpaired_electrons_in_the_gas": 1, "rev-vdW-DF2": -3.42, "r²SCAN+rVV10": -3.75, "optB88-vdW": -3.39, "RPBE": -1.75, "range": "2.00 eV, 65% of their mean size (0.36 eV without RPBE)", "signs": "agree"}, "formation_energy_eV": {"reaction": "W(solid) + 5 HBr(g) → WBr5* + 2.5 H2(g)", "rev-vdW-DF2": -4.33, "r²SCAN+rVV10": -4.75, "optB88-vdW": -4.69, "RPBE": -2.51, "range": "2.24 eV, 55% of their mean size (0.42 eV without RPBE)", "signs": "agree"}, "desorption": {"about": "Whole, by detailed balance with an ideal gas, assuming that every collision sticks with no barrier, on 15 sites a nm². It may react sooner. The adsorbate's atoms vibrate harmonically on a rigid slab, with imaginary modes and those under 50 cm⁻¹ raised to that, which understates the entropy of what is loosely bound.", "°C": [200, 300, 400], "rev-vdW-DF2_zero_point_change_on_adsorbing_eV": 0.02, "free_energy_of_adsorption_at_10_Pa_eV": {"rev-vdW-DF2": [-1.95, -1.66, -1.37], "r²SCAN+rVV10": [-2.29, -2.0, -1.71], "optB88-vdW": [-1.92, -1.63, -1.34], "RPBE": [-0.28, 0.01, 0.3]}, "log10_rate_constant_per_s": {"rev-vdW-DF2": [-17.2, -11.1, -6.8], "r²SCAN+rVV10": [-20.8, -14.1, -9.3], "optB88-vdW": [-16.9, -10.8, -6.6], "RPBE": [0.5, 3.6, 5.7], "range": [21.3, 17.7, 15.0], "range_without_RPBE": [3.9, 3.3, 2.7]}}, "in_rev-vdW-DF2": {"bonded": "W to 2 Si and 1 W; Br to 1 Si (×4)", "bonds_to_the_slab_Å": {"W1–Si(s)": [2.48, 2.6], "W1–W(s)": [3.27], "Br2–Si(s)": [2.47], "Br3–Si(s)": [2.36], "Br4–Si(s)": [2.57], "Br6–Si(s)": [2.44]}, "own_bonds_Å": {"W1–Br2": 2.61, "W1–Br3": 2.77, "W1–Br4": 2.63, "W1–Br5": 2.58, "W1–Br6": 2.77}, "bader_charge_e": -1.31, "bader_charges_e": {"W1": 1.04, "Br2": -0.45, "Br3": -0.53, "Br4": -0.42, "Br5": -0.46, "Br6": -0.49}, "work_function_eV": {"clean": 4.63, "with_it": 5.31}, "d_band_centre_of_the_bonded_atoms_when_clean_eV": -0.31, "moment_of_the_cell_μB": 0.96, "largest_move_of_a_slab_atom_Å": 0.41, "wavenumbers_cm-1": "37 42 46 59 67 81 95 99 100 111 120 125 138 161 163 174 192 213", "poses_and_their_eV_above_it_on_the_structures_mesh": [["W to 2 Si and 1 W; Br to 1 Si (×4)", 0.0], ["W to 2 Si; Br to 1 Si (×2)", 0.22], ["W to 2 Si; Br to 1 Si (×2)", 0.23], ["W to 2 Si and 1 W; Br to 1 Si (×4)", 0.39]], "structure_Å": "W1 0.00 0.00 1.75; Br2 2.50 -0.25 2.46; Br3 -0.38 -2.69 2.29; Br4 -0.24 2.57 2.26; Br5 -0.27 -0.07 4.31; Br6 -2.73 -0.09 2.19; W(s) 0.38 -1.35 -1.21; Si(s) -0.61 0.96 -0.45; Si(s) 2.00 0.32 0.11; Si(s) -0.86 -3.14 0.03; Si(s) -1.12 3.45 0.01; Si(s) -3.89 0.05 0.04"}, "run_times": ["a search for a fragment's poses with the learned potential PET-MAD (90 atoms): 1,563 s on 16 vCPUs (Intel Xeon).", "relaxations with a learned potential, and not DFT (90 atoms): 29 s on one shared H100.", "rev-vdW-DF2 relaxation of a slab, 6 runs (84 to 90 atoms): 26 to 339 s each on 16 vCPUs (AMD EPYC, Intel Xeon).", "rev-vdW-DF2 single point on a slab, with a search for lower electronic states, 3 runs (84 to 90 atoms): 16 to 260 s each on 16 vCPUs (AMD EPYC, Intel Xeon).", "r²SCAN+rVV10 single point on a slab, with a search for lower electronic states, 2 runs (84 to 90 atoms): 82 to 913 s each on 16 vCPUs (AMD EPYC, Intel Xeon).", "optB88-vdW single point on a slab, with a search for lower electronic states, 2 runs (84 to 90 atoms): 29 to 159 s each on 16 vCPUs (AMD EPYC).", "RPBE single point on a slab, with a search for lower electronic states, 2 runs (84 to 90 atoms): 19 to 214 s each on 16 vCPUs (AMD EPYC, Intel Xeon).", "rev-vdW-DF2 force constants of an adsorbate by finite differences in the DFT code (90 atoms): 1,578 s on 16 vCPUs (Intel Xeon)."]}